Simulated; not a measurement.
{"formula": "Y5FeAu2", "space_group": "Pbam", "property": "magnetic ground state among collinear orders", "method": {"name": "r²SCAN", "program": "dft", "known_error": "On metals of V to Ni other than oxides and halides in our tests, it told rightly whether a magnet has a net moment or is an antiferromagnet in 82 of 96, made strong magnets' net moments 14% too large on average, and gave moments to 13 of 22 that have no magnetic order. Its competing phases and elements may have used any of our builds. Put on one zero, their energies agreed within 0.13 meV per atom in nine of ten, but about one magnetic run in fifty ended in another state."}, "notes": ["The moments are spins alone, and a site's is that within a sphere whose radius is about 0.4 of its atom's shortest bond.", "A label such as Y2 counts that element's sites, in the structure's order.", "The values with spin–orbit coupling rest on a further run, with no atom moved and the spins started along c. All the others leave it out.", "r²SCAN puts the magnetic metals Cr, Fe and Co too low in energy beside many of their compounds, so one that has been made can seem unstable, most of all where that element is among its competing phases.", "Plain r²SCAN's moments in the antiferromagnetic metals that we tested were about right where the measured ones are large, but 1 to 2 μB too high where those are about 2 μB or less. Plain r²SCAN also gives moments, small or large, to many metals that have no magnetic order."], "caution": "Some of these results are doubtful; see the notes after them.", "values": {"magnetic_order": "antiferromagnetic", "kind_of_order_is_decided_in_this_method": true, "net_moment_μB_per_formula_unit": 0.0, "site_moments_μB": {"Y2": [0.07, -0.07], "Y3": [0.13, -0.13], "Fe": [1.29, -1.29]}, "with_spin_orbit": {"sizes_of_spin_moments_μB": {"Fe": 1.28}}, "without_it_on_the_same_k_points": {"sizes_of_spin_moments_μB": {"Fe": 1.29}}, "list_of_orders": [{"order": "the ground state's order (spins opposed in none of the Fe–Fe pairs at 4.02 Å and half at 7.29 Å)", "energy_meV_per_magnetic_atom": -4.8}, {"order": "parallel spins on Fe", "energy_meV_per_magnetic_atom": 0}, {"order": "spins opposed in none of the Fe–Fe pairs at 4.02 Å and all at 7.29 Å", "energy_meV_per_magnetic_atom": 0.3}, {"order": "spins opposed in half of the Fe–Fe pairs at 4.02 Å and none at 7.29 Å", "energy_meV_per_magnetic_atom": 34}, {"order": "spins opposed in all of the Fe–Fe pairs at 4.02 Å and none at 7.29 Å (1.0 μB on Fe)", "energy_meV_per_magnetic_atom": 68}]}, "structure": {"cell": {"a": 8.57, "b": 11.806, "c": 4.017}, "sites": [["Y", "2a", 0, 0, 0], ["Y", "4g", 0.1553, 0.3106, 0], ["Y", "4h", 0.1777, 0.5849, 0.5], ["Fe", "2c", 0, 0.5, 0], ["Au", "4h", 0.0554, 0.8253, 0.5]], "relaxed_in": "r²SCAN", "starting_structure": "a guess, made by putting other elements into a known structure and scaling its cell"}, "ground_state": {"method": "r²SCAN", "program": "dft", "energy_above_hull_meV_per_atom": 141}, "notes_on_the_results": {"notes": ["By their coarse meshes of k-points, the list's energies can be several meV off.", "Spins are parallel out to 4.02 Å, and opposed in half of the Fe–Fe pairs at 7.29 Å and in none at 8.03 Å. The spins form (100) layers 4.3 Å apart, two up and two down.", "This is the lowest state found from 13 collinear starts. The list's distances and energies, per Fe, are from rougher runs with fewer k-points, on the structure relaxed from parallel spins. With the full k-points, and relaxed only where that promised a gain, this state lies 6.8 meV per Fe below the state whose large Fe spins are parallel. Relaxing this order promised next to no gain, so its structure is the one to which the parallel start relaxed. The list leaves out further states, from +70 up."]}}